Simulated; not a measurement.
{"what": "Decomposition of CH3 in the gas", "formula": "CH3", "about": "The first step by which one uncharged molecule falls into two, in the gas, which competes with atomic layer deposition. Routes of several steps, chains of radicals, reactions between molecules and those on surfaces weren't searched, and any of them can be far faster. The molecule is a precursor, a co-reactant or a possible by-product of a cycle that deposits a conductor, and may never have been made. Formulas show which atoms are joined, and no multiple bonds.", "method": {"program": "The DFT code, in Gaussian basis sets, with all electrons and scalar relativity (X2C), but for the values that are marked as in plane waves.", "search": "The learned potential OrbMol-v2 searched each species' shapes, conformers and spins. It also ranked the breaking of every bond outside a ring, and the usual eliminations, in which an atom or group moves through a ring of up to six to another that then leaves. It sought the saddles of up to six with low products. DFT followed the loss of each ligand from a metal, and what the potential found likeliest of the rest. Retro-ene steps, those that break two bonds of a ring, and most within one alkyl group weren't searched.", "structures": "The lowest few forms of each low spin, and the saddles, were relaxed in PBE0-D3(BJ), which also gave the harmonic vibrations. That used x2c-TZVPPall on C and H, and the energies' basis on other atoms.", "energies": "Single points on those structures, each with a search for lower electronic states, in x2c-TZVPPall (quadruple zeta from K on) with added diffuse functions, and with no counterpoise correction. Open shells are unrestricted, and so is a singlet where that lowers it. Each species has the spin that is lowest in ωB97M-V, which is the main method, and a saddle has the molecule's. ωB97M(2) is a double hybrid, which can fail badly for a partly filled d shell.", "CCSD(T)": "On restricted Hartree–Fock orbitals, in x2c-TZVPPall, plus MP2's change on going to x2c-QZVPPall with added diffuse functions. Hf to Hg instead have cc-pwCVTZ-PP and cc-pwCVQZ-PP, with core potentials. The valence is correlated, with any shells just under it. It isn't extrapolated to a complete basis.", "plane_waves": "Four functionals that are used on metals' surfaces are shown for comparison, and enter no rate. They are PAW single points on the same structures and spins, with 10 Å or more between periodic images, and cutoffs centred on 510 or 570 eV. RPBE has no dispersion, and optB88-vdW is close kin to rev-vdW-DF2, so their agreement shows little.", "thermal_terms": "An ideal gas of rigid rotors with unscaled harmonic vibrations, in one conformer. The entropy of modes under about 100 cm⁻¹ is damped by Grimme's formula. All the methods share these terms, and the spin–orbit shift.", "charges_and_bond_orders": "Intrinsic charges come from the DFT code's own form of intrinsic atomic orbitals, and bond orders are Wiberg–Mayer indices in similar orbitals.", "rates": "A channel with a saddle has transition-state theory's rate, with no tunnelling. One without is a rough ceiling, as no path was calculated: the equilibrium constant, times the rate at which its products would rejoin at every collision of hard spheres 5 Å across. That ceiling and kT/h cap every channel. A barrier to rejoining, a change of spin or the need to line up can make the real rate lower by powers of ten. Each is then slowed to 100 Pa of N2 by Lindemann and Hinshelwood's formula, with strong collisions and harmonic states. They're forward rates alone, and an error of 10 kJ/mol changes one 8-fold at 300 °C. The shared entropies' error can be tenfold too, and isn't in the spread."}, "check_against_measurements": "On 36 measured main-group bond enthalpies (nearly all to H, halogens or alkyls, and none of them to Ga or In), ωB97M-V is off by a mean of 10 kJ/mol (3.1%), and passes the marks that were set beforehand. Against 5 measured rates of silanes' and aluminium alkyls' eliminations at high pressure, the rates were off by a mean factor of 18.1 in ωB97M-V, 19.8 in PBE0-D3(BJ) and 86.0 in r²SCAN-D4. As free-energy barriers, in ωB97M-V, 8 differences between them of over 0.2 eV (0.68 on average) were 29% off, and 100% had the right sign. So ωB97M-V missed our pass mark (tenfold, with differences under 50% off and 85% right in sign). No transition metal's rate was checked, nor the slowing at low pressure.", "searched": {"starts_of_the_molecule": 16, "channels_ranked_by_the_learned_potential": 1, "saddles_sought": 0, "saddles_that_it_found": 0}, "channels": [{"reaction": "CH3 → CH2 + H", "how": "a covalent bond breaks", "products_less_the_molecule": {"enthalpy_at_298_K_kJ_per_mol": {"ωB97M-V": 462.4, "PBE0-D3(BJ)": 453.9, "r²SCAN-D4": 453.6, "ωB97M(2)": 459.3, "CCSD(T)": 460.4}, "agreement": "They agree on its sign, and span 9 kJ/mol, or 2% of ωB97M-V's.", "the_same_in_plane_waves": {"rev-vdW-DF2": 464.7, "r²SCAN+rVV10": 453.6, "optB88-vdW": 461.4, "RPBE": 446.4}, "PBE0-D3(BJ)_entropy_at_298_K_and_1_bar_J_per_mol_K": 115}, "ceiling_on_the_forward_rate_at_300_°C": {"log10_per_s_in_100_Pa_of_N2": {"ωB97M-V": -30.5, "PBE0-D3(BJ)": -29.8, "r²SCAN-D4": -29.7, "ωB97M(2)": -30.3, "CCSD(T)": -30.3}, "in_ωB97M-V": {"at_high_pressure": {"log10_per_s": -25.4, "Arrhenius_energy_kJ_per_mol": 464, "log10_of_the_prefactor_per_s": 16.8}, "log10_of_the_share_of_10_Pa_of_this_reactant_that_this_step_alone_would_split_at_equilibrium": -16.0}}}], "these_channels_together": {"conditions": "10 Pa of the vapour in 100 Pa of N2. In ωB97M-V at 300 °C the fastest is CH3 → CH2 + H, which has only a ceiling. It's for single molecules, with no oligomer counted.", "fastest_of_them_at_300_°C": "the same in every method", "log10_of_the_ceiling_on_the_forward_rate_per_s": {"100 °C": {"ωB97M-V": -52.8, "PBE0-D3(BJ)": -51.6, "r²SCAN-D4": -51.6, "ωB97M(2)": -52.4, "CCSD(T)": -52.5}, "200 °C": {"ωB97M-V": -39.3, "PBE0-D3(BJ)": -38.4, "r²SCAN-D4": -38.3, "ωB97M(2)": -39.0, "CCSD(T)": -39.1}, "300 °C": {"ωB97M-V": -30.5, "PBE0-D3(BJ)": -29.8, "r²SCAN-D4": -29.7, "ωB97M(2)": -30.3, "CCSD(T)": -30.3}, "400 °C": {"ωB97M-V": -24.3, "PBE0-D3(BJ)": -23.7, "r²SCAN-D4": -23.7, "ωB97M(2)": -24.1, "CCSD(T)": -24.2}}, "spread_across_methods_in_powers_of_ten": {"100 °C": 1.2, "200 °C": 1.0, "300 °C": 0.8, "400 °C": 0.7}, "°C_at_which_the_ceiling_on_the_forward_rate_reaches_0.01_per_s": {"ωB97M-V": "over 800", "PBE0-D3(BJ)": "over 800", "r²SCAN-D4": "over 800", "ωB97M(2)": "over 800", "CCSD(T)": "over 800"}, "°C_at_which_CH3 → CH2 + H_alone_would_split_1%_of_10_Pa_of_its_reactant_at_equilibrium": {"ωB97M-V": "over 800", "PBE0-D3(BJ)": "over 800", "r²SCAN-D4": "over 800", "ωB97M(2)": "over 800", "CCSD(T)": "over 800"}}, "species": [{"species": "CH3", "spin_in_ωB97M-V": "doublet", "in_PBE0-D3(BJ)": {"bond_lengths_Å": {"C–H": [1.08]}, "dipole_moment_D": 0.0, "highest_filled_level_eV": -6.82, "orbital_gap_eV": 5.2, "zero_point_energy_kJ_per_mol": 78.2, "entropy_at_298_K_J_per_mol_K": 195, "atoms_Å": "C 0.000 0.000 0.000; H 0.208 0.568 0.894; H -0.318 -1.029 0.076; H 0.110 0.460 -0.970"}}, {"species": "CH2", "spin_in_ωB97M-V": "triplet", "other_low_spins'_electronic_energies_over_it_kJ_per_mol": {"broken-symmetry singlet": {"ωB97M-V": 35.9, "PBE0-D3(BJ)": 34.4, "r²SCAN-D4": 33.6, "ωB97M(2)": 41.3}}, "in_PBE0-D3(BJ)": {"bond_lengths_Å": {"C–H": [1.08]}, "atoms_Å": "C 0.000 0.000 0.000; H 0.621 0.797 0.376; H 0.183 -0.994 -0.375"}}, {"species": "H", "spin_in_ωB97M-V": "doublet"}], "relaxed_again_in_plane_waves": {"method": "From the same search, relaxed in rev-vdW-DF2 with the spin held, and with vibrations by finite differences. Its entropy is harmonic, at 1 bar, with softer modes raised to 50 cm⁻¹.", "species": [{"species": "CH3", "in_rev-vdW-DF2": {"spin": "doublet", "entropy_at_298_K_J_per_mol_K": 195, "wavenumbers_cm⁻¹_(imaginary_as_negative)": "526 1360 1361 3032 3209 3209"}}]}, "run_times": ["search over shapes, conformers and spins, with the learned potential OrbMol-v2, 2 runs (3 to 4 atoms): 16 to 19 s each on 4 vCPUs (AMD EPYC, Intel Xeon).", "rev-vdW-DF2 relaxations and vibrations in plane waves, in the DFT code (4 atoms): 194 s on 8 vCPUs (AMD EPYC).", "single points in four functionals in plane waves, in the DFT code, 4 runs (1 to 4 atoms): 51 to 78 s each on 8 vCPUs (AMD EPYC).", "PBE0-D3(BJ) relaxations and vibrations, in the DFT code, 3 runs (1 to 4 atoms): 3 to 45 s each on 4 vCPUs (AMD EPYC).", "single points in four functionals, with PBE0's charges and bond orders, in the DFT code, 4 runs (1 to 4 atoms): 4 to 24 s each on 4 vCPUs (AMD EPYC).", "survey of the ways to fall apart, with the learned potential OrbMol-v2 (4 atoms): 24 s on 4 vCPUs (AMD EPYC).", "CCSD(T) in a triple-zeta basis, and MP2 in a quadruple-zeta one, in the DFT code, 3 runs (1 to 4 atoms): 2 to 7 s each on 4 vCPUs (AMD EPYC)."]}